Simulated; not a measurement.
{"formula": "V5P3", "space_group": "P6_3/mcm", "property": "magnetic ground state among collinear orders", "method": {"name": "r²SCAN", "program": "dft", "known_error": "On metals of V to Ni other than oxides and halides in our tests, it told rightly whether a magnet has a net moment or is an antiferromagnet in 82 of 96, made strong magnets' net moments 14% too large on average, and gave moments to 13 of 22 that have no magnetic order. Its competing phases and elements may have used one too. Put on one zero, their energies agreed within 0.13 meV per atom in nine of ten, but about one magnetic run in fifty ended in another state."}, "notes": ["The moments are spins alone, and a site's is that within a sphere whose radius is about 0.4 of its atom's shortest bond.", "A label such as V2 counts that element's sites, in the structure's order.", "The polarisation is averaged over about 0.1 eV.", "Moments that are too large can reverse the polarisation's sign, as they do in iron.", "In our tests r²SCAN made most magnetic metals' net moments too large, a few by over half. A weak moment can be several times too large, and even a large one may not be real."], "caution": "Some of these results are doubtful; see the notes after them.", "structure": {"cell": {"a": 6.923, "c": 4.787}, "sites": [["V", "4d", "1/3", "2/3", 0], ["V", "6g", 0.2552, 0, 0.25], ["P", "6g", 0.6139, 0, 0.25]], "relaxed_in": "r²SCAN", "starting_structure": "a calculated one from the Materials Project"}, "values": {"magnetic_order": "ferrimagnetic", "kind_of_order_is_decided_in_this_method": false, "net_moment_μB_per_formula_unit": 0.09, "magnetisation_T": 0.01, "site_moments_μB": {"V2": [0.42, -0.75]}, "spin_polarisation_at_fermi_level_percent": 1, "list_of_orders": [{"order": "spins opposed in 2/3 of the V2–V2 pairs at 2.97 Å and 2/3 at 4.15 Å", "energy_meV_per_magnetic_atom": -1.3}, {"order": "the ground state's order (spins opposed in 2/3 of the V2–V2 pairs at 2.97 Å and none at 4.15 Å)", "energy_meV_per_magnetic_atom": -1.1}, {"order": "no moments", "energy_meV_per_magnetic_atom": 0}]}, "ground_state": {"method": "r²SCAN", "program": "dft", "energy_above_hull_meV_per_atom": 63}, "notes_on_the_results": {"notes": ["By their coarse meshes of k-points, the list's energies can be several meV off.", "The magnetic order is undecided, since the lowest states are too close to rank with confidence. The values are for one of them. Spins are opposed in 2/3 of the V2–V2 pairs at 2.97 Å and in 2/3 at 3.06 Å. DFT often gives a metal weak moments that the real one lacks, so this one's may not be real.", "This is the lowest state found from nine collinear starts. The list's distances and energies, per magnetic atom, are from rougher runs with fewer k-points, on the structure relaxed from parallel spins. With the two compared states relaxed and with the full k-points, this state lies 2.0 meV per magnetic atom below the state without moments. The order that is lowest in the list ends 0.4 meV per magnetic atom above this one. The atoms that count as magnetic here are 3/5 of the V."]}}